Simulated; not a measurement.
{"formula": "AlAs", "space_group": "P6_3mc", "property": "point defect", "of": {"defect": "Ti on Al's site"}, "method": {"name": "HSE06 supercell at one k-point, with the atoms held where r²SCAN left them after a search in PBEsol, and corrected for its size", "program": "VASP 6.6.1, with our DFT code for the band gap and the permittivities, and pydefect 0.10.1 for the correction", "known_error": "Twelve levels of V to Ni in five semiconductors, none an oxide or halide, lay 0.2 eV too near the valence band on average and up to 0.75."}, "notes": ["Charges from +1 to −3 were calculated, in a supercell of 48 atoms whose images lie 10.4 Å apart. There, at one mean-value k-point, away from Γ, VASP relaxed 25 defect structures with PBEsol, and then, with r²SCAN, the best at each charge that the defect held. A relaxation stops, often at its first step in the second functional, once it is predicted to gain under 4 meV more in the first or 8 meV in the second, and that gain is counted. One that runs out of steps may have up to 50 meV left. The size correction (after Kumagai and Oba) uses a static permittivity of 10.0 to 10.7 by axis.", "Where Ti has a partly filled d or f shell, its levels are less sure, since its structures and spins come from semilocal functionals, and a hybrid too can misplace such a shell.", "Each charge's spin was chosen at a k-point that splits degenerate levels, and in PBEsol unless another came close there, so a higher one may be the true one. Only the nearest neighbours are listed, so longer bonds may be left out.", "The remaining notes are on the crystal's structure and ground state.", "The gap in r²SCAN is typically 20 to 30% too narrow, by our tests."], "values": {"host_band_gap_eV": 2.39, "stable_charges": [1, 0, -1], "transition_levels": [{"charges": "+1/0", "above_valence_band_eV": 0.56, "below_conduction_band_eV": 1.84}, {"charges": "0/-1", "above_valence_band_eV": 1.64, "below_conduction_band_eV": 0.75}]}, "structure": {"cell": {"a": 4.007, "c": 6.586}, "sites": [["Al", "2b", "1/3", "2/3", 0], ["As", "2b", "1/3", "2/3", 0.3744]], "relaxed_in": "r²SCAN", "starting_structure": "a calculated one from the Alexandria database"}, "ground_state": {"method": "r²SCAN", "program": "our DFT code", "energy_above_hull_meV_per_atom": 6, "magnetic_order": "none"}, "notes_on_the_results": {"notes": ["VASP then ran HSE06 on three of the defect's structures and on the perfect cell, with the atoms held. Those are the states that were stable in r²SCAN or might become so, with any other spin that lay lowest in PBEsol but that neither of the two could hold, and the hybrid hasn't tested any other charge. The valence-band top is the perfect cell's highest level, moved by r²SCAN's step from its k-point to the true top, and the gap of 2.4 eV is HSE06's by our DFT code.", "As the Fermi level rises through the gap, the defect's charge goes from +1 to 0, then −1. (+1/0) lies 0.56 eV above the valence-band top and 1.84 eV below the conduction-band bottom. (0/−1) lies 1.64 eV above the valence-band top and 0.75 eV below the conduction-band bottom.", "Counting from the valence-band top, the study from r²SCAN's energies, in the same gap, has (+1/0) at 0.90 eV; (0/−1) at 1.70 eV.", "At a charge of +1, it has 4 As at 2.48 Å, where Al had 4 As at 2.46 Å. At a charge of 0, with one unpaired electron and 91% of the atoms' spin on one Ti, it has 4 As at 2.53 Å, where Al had 4 As at 2.46 Å. At a charge of −1, with two unpaired electrons and 93% of the atoms' spin on one Ti, it has 4 As at 2.56 Å, where Al had 4 As at 2.46 Å.", "The remaining notes are on the crystal's structure and ground state.", "The crystal lies 6 meV per atom above another structure of this formula, a measured one (COD 1540257) in space group F-43m."]}, "run_times": {"this_property": ["Our DFT code, r²SCAN single point (4 atoms, 144 k-points): 5 s on 4 vCPUs (Intel Xeon).", "Our DFT code, HSE06 single point with band energies (4 atoms, 144 k-points, bands at 1 k-point): 11 s on 16 vCPUs (Intel Xeon).", "Our DFT code, r²SCAN single point with band energies (4 atoms, 245 k-points, bands at 4 k-points): 6 s on 4 vCPUs (Intel Xeon).", "Our DFT code, r²SCAN DFPT Γ-point phonons, permittivity and Born charges with their ground state (4 atoms, 196 k-points, 600-point k-mesh for the density and further k-points of its own for the field's response): 38 s on 4 vCPUs (AMD EPYC).", "pydefect, finite-size charge corrections, 31 runs: 2 to 4 s each on 4 vCPUs, summing to 85 s.", "Its runs, timed or not, include those on the perfect crystal, and the semilocal search for the defect's structures."]}}